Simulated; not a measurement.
{"formula": "Gd3Ni6Si2", "space_group": "Im-3m", "property": "Bader charges", "method": {"name": "r²SCAN, with Bader's analysis of the density", "program": "our DFT code", "known_error": "In our tests on over 100 crystals, our DFT code's and VASP's mean charges of an element differed by 0.01 e in the median, and by about 0.3 e at most, in perchlorates, where our DFT code's match a calculation with all the electrons."}, "notes": ["A Bader charge is not an oxidation state: in a salt it's usually smaller, and in an alloy it also counts how the atoms share the space.", "Our own script averages the atoms' charges, and gives any maximum of the density on a bond between two like atoms of a non-metal or metalloid to those atoms.", "Electrons between the atoms, as in an electride, count as an atom's unless the density has a maximum there.", "The remaining notes are on the crystal's structure and ground state.", "r²SCAN can choose the wrong magnetic order in a metal."], "values": {"mean_charges_e": {"Gd": 1.3, "Ni": -0.49, "Si": -0.45}, "mean_basin_volumes_Å3": {"Gd": 17.6, "Ni": 13.5, "Si": 16.6}, "electrons_outside_the_atoms_per_formula_unit": 0.11}, "structure": {"cell": {"a": 8.763}, "sites": [["Gd", "12e", 0.2865, 0, 0], ["Ni", "24h", 0, 0.3299, 0.3299], ["Si", "8c", 0.25, 0.25, 0.25]], "relaxed_in": "r²SCAN", "starting_structure": "a calculated one from the Materials Project"}, "ground_state": {"method": "r²SCAN", "program": "our DFT code", "energy_above_hull_meV_per_atom": 0, "magnetic_order": "antiferromagnetic"}, "notes_on_the_results": {"notes": ["The density has maxima away from the nuclei, whose 0.11 electrons per formula unit belong to no atom."]}, "run_times": {"this_property": ["Our DFT code, r²SCAN single point with Bader charges (44 atoms, 128 k-points, spin-polarised): 2.7 min on 16 vCPUs (AMD EPYC)."]}}